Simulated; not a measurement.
{"formula": "KBaRhF6", "space_group": "F-43m", "property": "band gap", "method": {"name": "HSE06, without phonons or spin–orbit coupling, but for the values that name the coupling", "program": "dft", "known_error": "In our tests on 13 compounds of Ru, Rh or Os without moments, to which it gave under 2.3 eV, HSE06's gap was always wider than the measured one, by 0.35 eV on average."}, "notes": ["If this gap lies between the filled and the empty d levels of Rh, excitations within that shell can absorb light far below it."], "structure": {"cell": {"a": 8.145}, "sites": [["K", "4a", 0, 0, 0], ["Ba", "4b", 0.5, 0.5, 0.5], ["Rh", "4c", 0.25, 0.25, 0.25], ["F", "24g", 0.008, 0.25, 0.25]], "relaxed_in": "r²SCAN", "starting_structure": "a calculated one, made by putting other elements into a structure from the Materials Project or the Crystallography Open Database and relaxing it with the learned potential PET-OMat"}, "values": {"band_gap_eV": 4.64, "gap_type": "direct", "valence_top_at": "X", "conduction_bottom_at": "X", "least_direct_gap_eV": 4.64, "band_gap_with_spin_orbit_eV": 4.55}, "ground_state": {"method": "r²SCAN", "program": "dft", "energy_above_hull_meV_per_atom": 4, "band_gap_eV": 2.77, "magnetic_order": "none"}, "notes_on_the_results": {"notes": ["The gap with spin–orbit coupling is HSE06's, less the 0.09 eV that the coupling takes from the gap in r²SCAN on this structure."]}, "run_times": {"this_property": ["HSE06 single point (9 atoms, 4×4×4 k-mesh): 9 s on 16 vCPUs (Intel Xeon).", "r²SCAN+SOC single point with band energies (9 atoms, 4×4×4 k-mesh, with a search for the band edges over many further k-points): 23 s on 16 vCPUs (Intel Xeon).", "Together these used 8.5 vCPU-minutes.", "Of these, the runs added for a study of the band edges with spin–orbit coupling (methods run: r²SCAN+SOC) used 6.1 vCPU-minutes.", "A calculation may also rest on runs that weren't added for it."]}}